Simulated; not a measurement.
{"formula": "Zn4InGaO7", "space_group": "P6_3/mmc", "property": "large polarons", "method": {"name": "r²SCAN, by Fröhlich's model and Feynman's solution of it, from the band masses, the Born charges and the vibrations at Γ", "program": "dft", "known_error": "In our tests on six simple semiconductors and halides, the electrons' coupling lay within 20% of the value that follows from measurements in five (listed by Devreese, arXiv:cond-mat/0004497) and was half of it in CuCl (whose measured phonon we took from memory), and holes, edges of d or f bands and compounds of Pb, Bi or Po weren't tested."}, "notes": ["Spin–orbit coupling is left out. Where the edge is made of the p, d or f levels of In, it can change a mass severalfold, and the other values change with the mass.", "Masses are in electron masses, at the polar phonons' energy from each band edge, and α is the Fröhlich coupling. The model leaves out short-range forces, which can trap a carrier whatever its α.", "The remaining notes are on the crystal's structure and ground state.", "The gap of an oxide of Zn, Cd, In or tetravalent Sn in r²SCAN is often half the real one."], "caution": "Some of these results are doubtful; see the notes after them.", "structure": {"cell": {"a": 3.279, "c": 32.831}, "sites": [["Zn", "4e", 0, 0, 0.1713], ["Zn", "4f", "1/3", "2/3", 0.0928], ["In", "2a", 0, 0, 0], ["Ga", "2c", "1/3", "2/3", 0.25], ["O", "2b", 0, 0, 0.25], ["O", "4e", 0, 0, 0.1114], ["O", "4f", "1/3", "2/3", 0.0331], ["O", "4f", "1/3", "2/3", 0.19]], "relaxed_in": "r²SCAN", "starting_structure": "a calculated one from the Materials Project"}, "values": {"electron_frohlich_coupling": 1.0, "electron_polaron_binding_meV": 64, "electron_polaron_mass_m_e": 0.26, "hole_frohlich_coupling": 3.87, "hole_polaron_binding_meV": 259, "hole_polaron_mass_m_e": null, "mean_longitudinal_polar_phonon_meV": 63}, "ground_state": {"method": "r²SCAN", "program": "dft", "energy_above_hull_meV_per_atom": 13, "magnetic_order": "none"}, "notes_on_the_results": {"notes": ["ε∞ is 4.15 and ε₀ is 10.2, and 1/ε∞ − 1/ε₀, as a mean over directions, is 0.142. The longitudinal polar modes that screen most lie between 56 and 79 meV.", "Electrons, at Γ: the conductivity mass is 0.22, and α uses ⟨√m⟩² = 0.22. Summed over the polar modes, α is 1.00, and with a mean phonon of 63 meV the length √(ħ/2mω) is 16.5 Å. The polaron is bound by 64.5 meV, and its mass is 0.26.", "Holes, at Γ: the conductivity mass is 3.0, and α uses ⟨√m⟩² = 3.2, over 8 bands. Summed over the polar modes, α is 3.87, and with a mean phonon of 63 meV the length √(ħ/2mω) is 4.3 Å. The polaron is bound by 259 meV, and its mass is 15. With the band's anisotropy, the coupling is taken to add to the polaron's mass as α = 5.50 would in a round band. The bands' mixing, which is left out, would make the polaron heavier. By direction and band, the masses run from about 0.31 to 99 or more, so one mass stands for them only roughly. The polaron's mass counts as no value, since at so strong a coupling it rises steeply with any error in α, and the carrier may trap itself."]}, "run_times": {"this_property": ["r²SCAN DFPT Γ-point phonons, permittivity and Born charges with their ground state (26 atoms, 64 k-points, 800-point k-mesh for the field's response in a reduced basis): 8.5 min on 16 vCPUs (AMD EPYC).", "r²SCAN single point with band energies (26 atoms, 49 k-points, bands at 42 k-points): 8 s on 16 vCPUs (AMD EPYC).", "Together these used 2.3 vCPU-hours."]}}